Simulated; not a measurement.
{"formula": "YPd2Cu2Ag", "space_group": "Imm2", "property": "plasma frequency and Fermi velocity", "method": {"name": "r²SCAN", "program": "The DFT code and BoltzTraP2 26.3.1", "known_error": "In our tests on 28 metals, its plasma frequencies missed the measured ones by 13% in the median and were mostly too high, most of all in the magnets Fe and FeSn, at 1.7 and 2.6 times the measured."}, "notes": ["BoltzTraP2 interpolated the bands from 343 irreducible k-points. The sums over the Fermi surface are at 300 K, without spin–orbit coupling. The plasma frequency is Drude's, unscreened. All electrons are taken to have one mean free path λ, which isn't calculated. Correlations that make electrons heavier are left out."], "structure": {"cell": {"a": 4.988, "b": 5.427, "c": 7.167}, "sites": [["Y", "2a", 0, 0, 0], ["Pd", "4d", 0, 0.2498, 0.3719], ["Cu", "4c", 0.2508, 0, 0.6183], ["Ag", "2b", 0, 0.5, 0.757]], "relaxed_in": "r²SCAN", "starting_structure": "a calculated one, made by putting other elements into a structure from the Materials Project or the Crystallography Open Database and relaxing it with the learned potential PET-OMat"}, "values": {"plasma_frequency_eV": 4.15, "rms_fermi_velocity_1e5_m_per_s": 6.39, "resistivity_times_mean_free_path_1e-16_ohm_m2": 19.1, "lowest_plasma_frequency_eV": 3.7, "highest_plasma_frequency_eV": 4.42, "resistivity_times_mean_free_path_along_best_axis_1e-16_ohm_m2": 17.2, "resistivity_times_mean_free_path_along_worst_axis_1e-16_ohm_m2": 23.3}, "ground_state": {"method": "r²SCAN", "program": "dft", "energy_above_hull_meV_per_atom": 0, "magnetic_order": "none"}, "notes_on_the_results": {"notes": ["The plasma frequency is 4.42 eV along a, 4.28 along c and 3.70 along b, with a root mean square of 4.15. On their own k-mesh, these sums have 0.26 states per eV and atom at the Fermi level.", "The resistivity times λ is 17.2 × 10⁻¹⁶ Ω m² along a, 17.8 along c and 23.3 along b, with a harmonic mean of 19.1."]}, "run_times": {"this_property": ["r²SCAN single point with band energies (6 atoms, 8×8×8 k-mesh, bands at 140 k-points): 38 s on 4 vCPUs (AMD EPYC).", "r²SCAN single point with band energies, 2 runs (6 atoms, 8×8×8 k-mesh): 13 s (bands at 320 k-points) and 14 s (bands at 343 k-points) on 16 vCPUs (AMD EPYC).", "BoltzTraP2, band interpolation and Boltzmann transport, 2 runs (6 atoms, 3 bands): 7 s (140 irreducible k-points) and 8 s (343 irreducible k-points) on 4 vCPUs (AMD EPYC).", "Together these used 11 vCPU-minutes."]}}